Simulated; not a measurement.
{"formula": "SnGe3Te4", "space_group": "Pmmm", "property": "band gap", "method": {"name": "HSE06, without phonons or spin–orbit coupling, but for the values that name the coupling", "program": "dft", "known_error": "In our tests HSE06 closed several narrow gaps, of up to 0.3 eV, and an optical one of 0.75 eV. A zero can also be false where the real crystal has a lower symmetry."}, "notes": ["The calculation keeps the crystal's symmetry, so it could miss a gap that needs orbitals or charges to order, or atoms to pair."], "caution": "The crystal's structure or ground state is in some doubt; see the notes after the results.", "structure": {"cell": {"a": 4.267, "b": 6.049, "c": 8.554}, "sites": [["Sn", "1a", 0, 0, 0], ["Ge", "1c", 0, 0, 0.5], ["Ge", "2t", 0.5, 0.5, 0.2531], ["Te", "1e", 0, 0.5, 0], ["Te", "1g", 0, 0.5, 0.5], ["Te", "2s", 0.5, 0, 0.2622]], "relaxed_in": "r²SCAN+rVV10", "starting_structure": "a calculated one from the Alexandria database"}, "values": {"band_gap_eV": 0.0, "band_gap_with_spin_orbit_eV": 0.0}, "ground_state": {"method": "r²SCAN+rVV10", "program": "dft", "energy_above_hull_meV_per_atom": 53, "band_gap_eV": 0.0, "band_gap_with_spin_orbit_eV": 0.0, "magnetic_order": "none"}, "notes_on_the_results": {"notes": ["The bands touch, cross or nearly do, so any gap is under 0.05 eV.", "The band edges aren't followed once the gap has closed, so how far the bands overlap or have crossed is unknown.", "When HSE06 is made self-consistent with spin–orbit coupling, any gap is still under 0.05 eV.", "The remaining notes are on the crystal's structure and ground state.", "Another structure of this formula, one from Alexandria in space group Pmn2_1, lies 13 meV per atom below the crystal.", "The ground state's bands, in r²SCAN+rVV10, touch or overlap only slightly, and that functional can close a real gap."]}, "run_times": {"this_property": ["HSE06 single point with band energies (8 atoms, 108 k-points, bands at 11 k-points): 43 s on 16 vCPUs (AMD EPYC).", "HSE06+SOC single point with band energies, 5 runs (8 atoms, 108 k-points): from 2.3 min (bands at 4 k-points) to 3.0 min (bands at 10 k-points) on 32 vCPUs (AMD EPYC), summing to 14 min.", "Together these used 7.7 vCPU-hours."]}}